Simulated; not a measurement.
{"formula": "Pu6VO12", "space_group": "P-1", "property": "magnetic ground state among collinear orders", "method": {"name": "r²SCAN+U (U = 1 eV on Pu and 1 eV on V)", "program": "dft", "known_error": "On oxides and halides with a U in our tests, it told rightly whether a magnet has a net moment or is an antiferromagnet in 158 of 184, missed measured ordered moments by 0.3 μB on average, and gave an order to 10 of 11 that really have none."}, "notes": ["The moments are spins alone, and a site's is that within a sphere whose radius is about 0.4 of its atom's shortest bond.", "A label such as Pu3 counts that element's sites, in the structure's order.", "The values with spin–orbit coupling rest on a further run, with no atom moved and the spins started along c. All the others leave it out. A small change in an actinide's spin doesn't show that the coupling matters little.", "The polarisation is averaged over about 0.1 eV.", "The moments on plutonium are the spins alone, without the orbital moment, which opposes the spin and is usually as large or larger. The real moments on plutonium, and their order, may be quite different, or they may vanish. With five 5f electrons plutonium's real moment is about 1 μB at most, and with six it is zero, so a larger spin here doesn't mean a larger real moment."], "caution": "Some of these results are doubtful; see the notes after them.", "values": {"magnetic_order": "ferromagnetic", "kind_of_order_is_decided_in_this_method": false, "net_moment_μB_per_formula_unit": 29.0, "magnetisation_T": 1.24, "site_moments_μB": {"Pu3": 4.18, "Pu1": 4.01, "Pu2": 3.72, "V": 1.59, "O3": -0.05, "O5": -0.05, "O6": -0.05, "O4": -0.04, "O1": -0.05}, "spin_polarisation_at_fermi_level_percent": 100, "whole_band_gap_of_the_insulating_spin_eV": 4.15, "with_spin_orbit": {"sizes_of_spin_moments_μB": {"Pu": {"from": 3.57, "to": 3.99}, "V": 1.6}, "net_spin_moment_μB_per_formula_unit": 28.08}, "without_it_on_the_same_k_points": {"sizes_of_spin_moments_μB": {"Pu": {"from": 3.72, "to": 4.18}, "V": 1.59}, "net_spin_moment_μB_per_formula_unit": 29.0}, "list_of_orders": [{"order": "parallel spins", "energy_meV_per_magnetic_atom": 0}, {"order": "Pu opposed to V (spins opposed in all of the Pu3–V pairs at 3.57 Å, none of the Pu1–Pu2 pairs at 3.60 Å, none at 3.68 Å, none of the Pu2–Pu3 pairs at 3.70 Å, all of the Pu1–V pairs at 3.99 Å, all of the Pu3–V pairs at 3.99 Å and all of the Pu2–V pairs at 4.02 Å)", "energy_meV_per_magnetic_atom": 3.3}, {"order": "spins opposed in none of the Pu3–V pairs at 3.57 Å, none of the Pu1–Pu2 pairs at 3.60 Å, none at 3.68 Å, all of the Pu2–Pu3 pairs at 3.70 Å, none of the Pu1–V pairs at 3.99 Å, all of the Pu3–V pairs at 3.99 Å and none of the Pu2–V pairs at 4.02 Å", "energy_meV_per_magnetic_atom": 6.7}]}, "structure": {"cell": {"a": 6.523, "b": 6.565, "c": 6.604, "alpha": 99.37, "beta": 98.62, "gamma": 98.51}, "sites": [["Pu", "2i", 0.1374, 0.5984, 0.2892], ["Pu", "2i", 0.2876, 0.1344, 0.6], ["Pu", "2i", 0.3989, 0.7125, 0.8659], ["V", "1a", 0, 0, 0], ["O", "2i", 0.0491, 0.6969, 0.9407], ["O", "2i", 0.063, 0.942, 0.3146], ["O", "2i", 0.1763, 0.4372, 0.5876], ["O", "2i", 0.2989, 0.0625, 0.9409], ["O", "2i", 0.4109, 0.8264, 0.5575], ["O", "2i", 0.4489, 0.601, 0.1808]], "relaxed_in": "r²SCAN+U (U = 1 eV on Pu and 1 eV on V)", "starting_structure": "a calculated one from the Alexandria database"}, "ground_state": {"method": "r²SCAN+U", "program": "dft", "energy_above_hull_meV_per_atom": 47}, "notes_on_the_results": {"notes": ["By their coarse meshes of k-points, the list's energies can be several meV off.", "The crystal's relaxation began in space group R-3 with 19 atoms in the primitive cell, and didn't keep that symmetry.", "The magnetic order is undecided, since the lowest states are too close to rank with confidence. One of them has a net moment of 25.0 μB per formula unit, and the values are for another.", "This is the lowest state found from 42 collinear starts. The list's distances and energies, per Pu or V atom, are from rougher runs with fewer k-points, on the structure relaxed from parallel spins. With the two compared states relaxed and with the full k-points, the best other state lies 3.2 meV per Pu or V atom higher. The list leaves out further states, from +8.9 up.", "The electrons with a U may settle in several states, and this is the lowest that a search found in this cell. The orbitals with a U have less symmetry than the starting structure, and the atoms were free to follow. An order of f orbitals can distort a crystal far more here than it really does.", "It is a half-metal, with its gap in the minority spin.", "The crystal comes out as a metal with its U, which suits insulators: a U favours moments, and an order of charges or orbitals that would open a gap can be missed."]}}